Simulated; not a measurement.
{"formula": "FeNbF6", "space_group": "P-1", "property": "a calculation that gave no result", "of": {"calculation": "a slab", "settings": {"faces": 3, "most_electrons": 3000, "hybrid_electrons": 1200, "states": true, "thickness": 12, "hybrid": true}, "face": "(1 0 0)"}, "method": {"name": "a slab, for the crystal as relaxed in r²SCAN+U (U = 2.5 eV on Fe)", "program": "dft"}, "notes": ["The remaining notes are on the crystal's structure and ground state.", "r²SCAN+U can choose the wrong magnetic order, or give one to a crystal that really has none."], "caution": "The crystal's structure or ground state is in some doubt; see the notes after the results.", "structure": {"cell": {"a": 5.175, "b": 5.207, "c": 5.78, "alpha": 90.36, "beta": 119.16, "gamma": 118.04}, "sites": [["Fe", "1a", 0, 0, 0], ["Nb", "1g", 0, 0.5, 0.5], ["F", "2i", 0.1159, 0.2617, 0.7498], ["F", "2i", 0.1182, 0.3742, 0.2622], ["F", "2i", 0.5044, 0.1304, 0.2514]], "relaxed_in": "r²SCAN+U (U = 2.5 eV on Fe)", "starting_structure": "a measured one from the Crystallography Open Database"}, "ground_state": {"method": "r²SCAN+U", "program": "dft", "energy_above_hull_meV_per_atom": 2, "magnetic_order": "ferrimagnetic"}, "notes_on_the_results": {"notes": ["The slab of (1 0 0) gave no values. The electrons did not reach self-consistency.", "The remaining notes are on the crystal's structure and ground state.", "The crystal has moments on Nb, which has no U, and in our tests on such compounds the gap in r²SCAN+U was typically a third of HSE06's."]}, "run_times": {"this_calculation": ["The learned potential PET-OMat, first guess at the structure, which DFT may not use (8 atoms): 8 s on 4 vCPUs (Intel Xeon).", "The learned potential PET-OMat, screening and relaxations of candidate slabs, 3 runs (at most 96 atoms): from 86 s (1 face) to 6.0 min (13 faces) on 16 vCPUs (Intel Xeon), summing to 9.2 min.", "r²SCAN+U relaxation in a fixed cell, 6 runs (spin-polarised): from 29 s (8 atoms, 270 k-points, 6 steps) to 3.8 min (40 atoms, 20 k-points, cell with vacuum, 6 steps) on 16 vCPUs (AMD EPYC), summing to 12 min.", "r²SCAN+U single point, 8 runs (spin-polarised): from 16 s (8 atoms, 270 k-points) to 2.9 min (40 atoms, 36 k-points, cell with vacuum) on 16 vCPUs (AMD EPYC), summing to 8.6 min.", "r²SCAN+U single point with band energies, 3 runs (spin-polarised): from 12 s (8 atoms, 180 k-points, bands at 1 k-point) to 4.3 min (40 atoms, 36 k-points, bands at 38 k-points, cell with vacuum) on 16 vCPUs (AMD EPYC), summing to 8.0 min.", "r²SCAN+U single point with band energies (8 atoms, 4×4×4 k-mesh, bands at 1 k-point, spin-polarised): 15 s on 4 vCPUs (AMD EPYC).", "HSE06 single point with band energies (8 atoms, 4×4×4 k-mesh, bands at 1 k-point, spin-polarised): 41 s on 16 vCPUs (AMD EPYC).", "HSE06 single point, 2 runs (24 atoms, spin-polarised, cell with vacuum): 26 min (9 k-points) and 60 min (12 k-points) on 16 vCPUs (AMD EPYC).", "r²SCAN+U relaxation in a fixed cell, with its SCF unconverged, 2 runs (24 atoms, 20 k-points, spin-polarised, cell with vacuum): 4.2 to 6.4 min each on 16 vCPUs (AMD EPYC).", "r²SCAN+U relaxation in a fixed cell, with its SCF unconverged (24 atoms, 20 k-points, spin-polarised, cell with vacuum): 90 min on 32 vCPUs (AMD EPYC).", "Together these used 84 vCPU-hours."]}}